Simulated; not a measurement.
{"formula": "Sc3RhGa3Ge2", "space_group": "P-62m", "property": "orbital make-up of the electronic states", "method": {"name": "r²SCAN, with Löwdin's projections of the states", "program": "our DFT code", "known_error": "In our tests on 61 crystals, our DFT code and VASP agreed within 0.05 eV on a centre and 1 point on a share nine times in ten, but another choice of orbitals often changes a share by 10 to 60% of itself, and typically moves a centre by 0.1 eV, or by 0.3 for an early metal's d and 0.7 for a metal's p."}, "notes": ["Our DFT code projects the states on free atoms' orbitals, made orthogonal by Löwdin's method, and our own script averages over energy, so counts and shares are approximate.", "A shell's centre is the mean energy of the middle 80% of its filled states, over all its element's atoms, and its marks are the means around their 10% and 90% points. Its count includes its share of the bonds, so a formally empty shell has one too.", "Energies are from the Fermi level, and states are counted down to −12 eV, or −17 for Sc 3d, Ga 4s, Ga 4p, Ge 4s and Ge 4p. A shell may have gaps between its marks, so its centre is a mean and needn't be a level. Weight in a distant band can pull a mark far out, and the centre too.", "Densities of states are of both spins, and are converged to about 5%, except beside narrow peaks and in dips. Those at the Fermi level are averaged over about 0.1 eV, so beside a steep edge they take in its tail.", "The rest of the states lies in shells that aren't named, such as most elements' outer s, or in no orbital, as between the atoms. Most metals' empty p shells aren't projected on, so their neighbours' counts and shares take in part of that weight.", "The d shell of Sc is wide enough to take in part of the neighbours' states, so its weight in the filled states and at the Fermi level can be too high."], "values": {"filled_shells": {"Sc 3d": {"electrons_per_atom": 1.9, "centre_eV": -2.44, "lower_mark_eV": -6.7, "upper_mark_eV": -0.4}, "Rh 4d": {"electrons_per_atom": 8.4, "centre_eV": -3.21, "lower_mark_eV": -4.9, "upper_mark_eV": -1.9}, "Ga 4s": {"electrons_per_atom": 1.0, "centre_eV": -7.52, "lower_mark_eV": -10.9, "upper_mark_eV": -2.9}, "Ga 4p": {"electrons_per_atom": 2.3, "centre_eV": -4.11, "lower_mark_eV": -9.3, "upper_mark_eV": -1.2}, "Ge 4s": {"electrons_per_atom": 1.3, "centre_eV": -9.52, "lower_mark_eV": -11.3, "upper_mark_eV": -4.9}, "Ge 4p": {"electrons_per_atom": 3.1, "centre_eV": -3.59, "lower_mark_eV": -7.3, "upper_mark_eV": -1.7}}, "states_at_the_fermi_level_per_eV_per_atom": 0.26, "mean_states_per_eV_per_atom_in_ranges_from_the_fermi_level": {"−1.5 to 0 eV": 0.32, "−0.3 to 0 eV": 0.24, "0 to 0.3 eV": 0.33, "0 to 1.5 eV": 0.65}, "shares_at_the_fermi_level_percent": {"Sc 3d": 64, "Ga 4p": 16, "Rh 4d": 8, "Ge 4p": 5, "Ga 4s": 1, "Ge 4s": 1, "the rest": 5}, "states_at_the_fermi_level_per_eV_per_atom_of_its_element": {"Sc 3d": 0.49, "Rh 4d": 0.19, "Ga 4s": 0.009, "Ga 4p": 0.12, "Ge 4s": 0.011, "Ge 4p": 0.058}}, "structure": {"cell": {"a": 6.655, "c": 4.04}, "sites": [["Sc", "3f", 0.4129, 0, 0], ["Rh", "1a", 0, 0, 0], ["Ga", "3g", 0.76, 0, 0.5], ["Ge", "2d", "1/3", "2/3", 0.5]], "relaxed_in": "r²SCAN", "starting_structure": "a calculated one from the Open Quantum Materials Database"}, "ground_state": {"method": "r²SCAN", "program": "our DFT code", "energy_above_hull_meV_per_atom": 0, "magnetic_order": "none"}, "notes_on_the_results": {"notes": ["Within 1.5 eV of the Fermi level the density of states, per eV and atom and averaged over about 0.1 eV, is highest (1.05) at +1.05 eV. Within 1.5 eV of the Fermi level it is lowest (0.17) at −0.70 eV."]}, "run_times": {"this_property": ["Our DFT code, r²SCAN single point with density of states (9 atoms, 324 k-points, 2,304-point k-mesh for the density of states): 24 s on 16 vCPUs (AMD EPYC)."]}}